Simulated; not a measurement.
{"formula": "ZnAs2", "space_group": "P2_1/c", "property": "refractive index and optical absorption", "method": {"name": "r²SCAN by independent particles, moved to HSE06's gap, without excitons, local fields, phonons or spin–orbit coupling", "program": "dft", "known_error": "In our tests on 54 crystals with direct gaps over 1.2 eV, it missed the refractive index measured below the gap by 3% on average, while Abbe numbers were about a quarter too high, and absorption near the edge was often only half the measured."}, "caution": "Some of these results are doubtful; see the notes after them.", "values": {"refractive_index_at_long_wavelengths": 3.29, "electronic_permittivity": 10.8, "refractive_index_at_589_nm": 3.73, "refractive_index_at_589_nm_by_polarisation": {"along c": 3.46, "along b": 3.86, "perpendicular to the bc plane": 3.88}, "birefringence_at_long_wavelengths": 0.257, "birefringence_at_589_nm": 0.419, "abbe_number": null, "onset_of_direct_absorption_at_1_per_μm_eV": 1.03, "onset_above_band_gap_eV": 0.11, "onset_of_direct_absorption_at_10_per_μm_eV": 2.24, "direct_absorption_at_589_nm_per_μm": 7.7, "efficiency_of_an_ideal_solar_cell_0.5_μm_thick_by_direct_absorption_percent": 26.7}, "structure": {"cell": {"a": 9.272, "b": 7.691, "c": 8.016, "beta": 102.5}, "sites": [["Zn", "4e", 0.0819, 0.2492, 0.3948], ["Zn", "4e", 0.3889, 0.6004, 0.2232], ["As", "4e", 0.0669, 0.7444, 0.8923], ["As", "4e", 0.2377, 0.5127, 0.4329], ["As", "4e", 0.2433, 0.5084, 0.9365], ["As", "4e", 0.3851, 0.5758, 0.7195]], "relaxed_in": "r²SCAN", "starting_structure": "a measured one from the Crystallography Open Database"}, "ground_state": {"method": "r²SCAN", "program": "dft", "energy_above_hull_meV_per_atom": 0, "magnetic_order": "none"}, "notes_on_the_results": {"notes": ["Every transition is moved up by 0.40 eV, which makes the least direct gap 0.91 eV, as in HSE06. That is also its band gap.", "The transition across r²SCAN's least direct gap, at Γ, is allowed: its Kane energy 2|p|²/m is 1.3 eV, as a mean over polarisations.", "Some polarisation reaches 1 per μm at 0.93 eV, and at 1.64 eV all of them do, a spread of 0.71 eV.", "Up to 8 eV, the mean ε₂, smoothed, has a peak of 15 at 3.9 eV.", "Light of 589 nm lies above the direct gap, so the index there is the real part of a complex one, which we haven't tested and which can change fast with the wavelength. The mean index rises by 0.1558 from 656 to 486 nm, for an Abbe number of 17.6, which doesn't count, since the crystal absorbs at or near those wavelengths.", "Sunlight (AM1.5G) offers 52.1 mA/cm² above the band gap of 0.91 eV, of which a film 500 nm thick on a mirror, with no reflection at its front, absorbs 46.5. With only the radiative loss of a perfect absorber with that gap, a film's efficiency would be 26.7%.", "The onsets share the error of HSE06's gap. In our tests on 27 semiconductors to which it gave under 1 eV, HSE06 missed the measured gap by 0.2 eV on average.", "The remaining notes are on the crystal's structure and ground state.", "At its size, the gap in r²SCAN is typically 20 to 40% too narrow, by our tests, and can be under half the real one."]}, "run_times": {"this_property": ["HSE06 single point with band energies (24 atoms, 30 k-points, bands at 2 k-points): 6.2 min on 32 vCPUs (Intel Xeon).", "r²SCAN single point with independent-particle optics, 2 runs (24 atoms, 60 k-points): 23 s (1 k-point for the optics, 35 empty bands) and 17 min (103 empty bands) on 16 vCPUs (AMD EPYC).", "Together these used 7.9 vCPU-hours."]}}